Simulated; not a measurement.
{"material": "amorphous La₃₇Sc₂₄Ti₂₃Zr₁₆ oxide", "nominal_atomic_percent": {"La": 13.73, "O": 62.89, "Sc": 8.91, "Ti": 8.53, "Zr": 5.94}, "how_its_cells_were_made": "The learned potential PET-MAD-S 1.6 cooled 6 melts of about 99 atoms (starting temperature 3500 to 4300 K) at 77 to 95 K/ps, with its pressure corrected to DFT's, to 45% of their starting temperature, and then to 300 K in a few ps. VASP, in r²SCAN+rVV10 without spin, then relaxed each glass's atoms and volume at 0 K. Springs kept the hot anions from pairing. So fast a quench leaves more disorder than a real glass has, and the composition may really crystallise or unmix.", "cells": 6, "density": {"method": "The volume that VASP's r²SCAN+rVV10 gave after the learned potential's quench.", "known_error": "It was 4% from the measured density (root mean square) in 45 oxide glasses and dense films.", "g_per_cm3": 5.19}, "thermal_conductivity": {"method": "Calculated by the harmonic theory of Allen and Feldman, in r²SCAN+rVV10 without spin, by our plane-wave PAW DFT code. That relaxed each cell's atoms again at its volume, to 0.003 eV/Å, and found its force constants by perturbation theory, at 500 eV and Γ. They were interpolated to 4×4×4 wavevectors, with the long-ranged forces of the Born charges. A mode's diffusivity sums its couplings to the others by the heat flux, and we gave that sum's delta function a Gaussian's standard deviation of 1 to 1.1 meV, which is four spacings of the lower half of the modes. The modes have Bose–Einstein statistics, and the structure is frozen at every temperature. Anharmonicity, the long free paths of sound waves, any electrons' heat and a film's interfaces are left out.", "known_error": "It usually reads low, and it failed its check on films. For about 55 bulk oxide glasses at room temperature, it gave a median 0.8 of the measured value, and 0.65 to 1.1 for eight in ten. About a quarter of those were measured as diffusivities, which we multiplied by our own heat capacities. For 19 oxide and nitride films the median was 0.8 too, but that range was 0.5 to 1.6, and it predicted the changes between one laboratory's films no better than assuming none. In–Zn and In–Ga–Zn oxides read 0.45 to 0.75, and no oxide of Hf or Zr could be checked. Other temperatures are nearly unchecked, and the cold values can be much lower still, as Si₃N₄'s was at 100 K.", "numerical_tests": "In tests on three to fourteen oxide cells each, other k-points, a higher cutoff or HSE06 moved the value at 300 K by under 2%. Twice the atoms moved Al₂O₃'s by 2%, and SiO₂'s by −1 ± 8%. VASP's force constants, with our own sum, agreed within 3% in two cells.", "cautions": ["Some of these results are doubtful; see the notes after them."], "at_300_k_w_per_m_k": 0.859, "its_standard_error_over_the_cells": 0.007, "by_cell_at_300_k_w_per_m_k": {"1": 0.84, "2": 0.86, "3": 0.853, "4": 0.868, "5": 0.846, "6": 0.887}, "thermal_diffusivity_at_300_k_mm2_per_s": 0.362, "by_temperature_w_per_m_k": {"100 K": 0.41, "150 K": 0.584, "200 K": 0.71, "250 K": 0.798, "300 K": 0.859, "400 K": 0.933, "500 K": 0.974, "600 K": 0.998}, "notes_on_the_results": {"cautions": ["In cell 5, some interpolated modes away from Γ are imaginary, and are left out."]}}, "minimum_thermal_conductivity": {"method": "Cahill and Pohl's formula, for comparison, with the speeds of sound from Voigt's averages of VASP's r²SCAN+rVV10 elastic constants. For those a learned potential proposed how the ions follow a strain.", "known_error": "For about 75 oxides and nitrides, the value at 300 K was a median 1.0 times the measured one, and 0.7 to 1.6 for eight in ten. Such cells' Young's moduli average about a fifth under the measured ones, so the speeds are probably a tenth low.", "longitudinal_and_transverse_speeds_km_per_s": [5.66, 2.93], "at_300_k_w_per_m_k": 0.98, "at_high_temperature_w_per_m_k": 1.1}, "thermodynamics": {"method": "Our harmonic sums over the same r²SCAN+rVV10 modes of our DFT code, at constant volume.", "known_error": "They weren't checked against measurements. They leave out anharmonicity, expansion, the glass transition and the configurational entropy.", "heat_capacity_j_per_g_k": {"100 K": 0.189, "150 K": 0.29, "200 K": 0.365, "250 K": 0.419, "300 K": 0.457, "400 K": 0.505, "500 K": 0.531, "600 K": 0.546}, "vibrational_entropy_at_300_k_j_per_k_and_mole_of_atoms": 20.5, "zero_point_energy_mev_per_atom": 63.8}, "vibrations": {"method": "Our sums over the same harmonic r²SCAN+rVV10 modes and Allen–Feldman diffusivities of our DFT code, with the cells pooled. A participation ratio is 1 where all atoms share a mode's energy equally.", "known_error": "They weren't checked against measurements. In four cells of various glasses, VASP's wavenumbers agreed within about 5 cm⁻¹ (root mean square). So small a cell describes the lowest band poorly, and overstates a localised mode's participation ratio.", "columns": ["per cent of the modes", "their mean diffusivity in mm²/s", "per cent of the conductivity at 300 K", "their mean participation ratio at Γ", "per cent of the infrared intensity at Γ, by the Born charges of every cell"], "by_wavenumber_per_cm": {"0 to 50": [1.5, 0.922, 5.0, 0.12, 0.1], "50 to 100": [7.4, 0.505, 13.1, 0.19, 1.0], "100 to 150": [9.4, 0.42, 13.5, 0.28, 2.9], "150 to 200": [9.1, 0.364, 11.0, 0.4, 5.1], "200 to 250": [9.2, 0.329, 9.7, 0.43, 7.7], "250 to 300": [9.3, 0.317, 9.0, 0.43, 10.4], "300 to 350": [9.1, 0.326, 8.7, 0.42, 14.1], "350 to 400": [8.8, 0.331, 7.9, 0.4, 15.0], "400 to 450": [7.6, 0.319, 6.1, 0.38, 11.9], "450 to 500": [6.9, 0.293, 4.7, 0.35, 9.0], "500 to 550": [5.9, 0.291, 3.7, 0.31, 6.7], "550 to 600": [4.3, 0.335, 2.8, 0.31, 4.7], "600 to 650": [3.4, 0.321, 1.9, 0.29, 4.8], "650 to 700": [2.8, 0.302, 1.4, 0.24, 2.5], "700 to 750": [2.7, 0.235, 0.9, 0.17, 2.0], "750 to 800": [1.8, 0.152, 0.4, 0.1, 1.5], "800 to 850": [0.6, 0.114, 0.1, 0.04, 0.5], "850 to 900": [0.1, 0.042, 0.0, 0.02, 0.2]}}, "dielectric_response": {"method": "Perturbation theory in r²SCAN+rVV10 by our DFT code, on a shifted 2×2×2 mesh, with the ions' part from the harmonic modes at Γ. One soft mode can dominate that part in a cell, so these are medians over every cell.", "known_error": "These weren't themselves checked against measurements. In 356 oxide cells both constants were a median 2% above those of a method in VASP, whose static constant erred by about 25% against measured oxides. That one was 1.6 to 1.8 times too high for five of nine films with much La or Zr, and only 0.4 to 0.6 of the four highest measured constants, those of Nb₂O₅, SrTa₂O₆, LaLuO₃ and a bismuth borate.", "electronic_dielectric_constant": 4.47, "static_dielectric_constant": 22.9, "mean_born_charges_e": {"La": 4.24, "O": -2.53, "Sc": 3.78, "Ti": 4.44, "Zr": 5.03}}, "run_times": ["r²SCAN+rVV10 relaxation, perturbation theory with a field and Allen–Feldman sums in our DFT code, 6 runs (97 to 102 atoms): 556 to 759 s each on 16 vCPUs (AMD EPYC)."]}